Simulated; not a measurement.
{"formula": "PdSO4", "space_group": "C2/c", "property": "shifts of the vibrations at Γ with pressure", "method": {"name": "harmonic modes at Γ, from force constants by perturbation theory in r²SCAN, in cells with 2% less and more volume, with the shape and atoms relaxed", "program": "The DFT code, with our own scripts for the modes and their slopes", "known_error": "In our tests on 14 insulators without moments, half of 62 measured slopes, all under 10 cm⁻¹ per GPa, were met within 0.4, and nine in ten within 1.1."}, "notes": ["A Grüneisen parameter is −d ln ν/d ln V, and a slope is that times the frequency over the bulk modulus, both at zero pressure and 0 K.", "In our tests, two codes' Grüneisen parameters differed by up to 0.15 for lines above 170 cm⁻¹, and mostly by up to 0.4 for those from 90 to 150, and none under 90 was compared. For a line near 90 cm⁻¹ that pressure softens fast, they were −5.9 and −4.4.", "Polar modes are taken at their transverse frequencies.", "The cell's angles change too, so the axes' changes needn't add up to the volume's.", "The remaining notes are on the crystal's structure and ground state.", "In our tests on compounds of Rh, Ir, Pd, Pt or Au with oxygen or a halogen, the gap in r²SCAN was typically 30 to 50% narrower than HSE06's, which may itself be too wide."], "caution": "Some of these results are doubtful; see the notes after them.", "structure": {"cell": {"a": 7.471, "b": 6.02, "c": 7.691, "beta": 99.67}, "sites": [["Pd", "4c", 0.25, 0.25, 0], ["S", "4e", 0, 0.0779, 0.25], ["O", "8f", 0.0135, 0.2173, 0.0932], ["O", "8f", 0.1682, 0.0577, 0.7856]], "relaxed_in": "r²SCAN", "starting_structure": "a calculated one from the Materials Project"}, "values": {"highest_mode_slope_cm-1_per_GPa": 0.6, "highest_mode_gruneisen_parameter": 0.01, "least_gruneisen_parameter_of_modes_from_50_cm-1": -1.6, "modes": [{"frequency_cm-1": 103, "symmetry": "Bg", "allowed_in": "Raman", "gruneisen_parameter": 0.5, "slope_cm-1_per_GPa": 2.8, "kinetic_energy_and_motion": "O 85%, S 15%"}, {"frequency_cm-1": 115, "symmetry": "Bu", "allowed_in": "infrared", "gruneisen_parameter": -0.2, "slope_cm-1_per_GPa": -1.4, "kinetic_energy_and_motion": "Pd 77%, O 21%"}, {"frequency_cm-1": 119, "symmetry": "Au", "allowed_in": "infrared", "gruneisen_parameter": 1.1, "slope_cm-1_per_GPa": 7.1, "kinetic_energy_and_motion": "Pd 71%, O 25%"}, {"frequency_cm-1": 142, "symmetry": "Ag", "allowed_in": "Raman", "gruneisen_parameter": -1.6, "slope_cm-1_per_GPa": -12.1, "kinetic_energy_and_motion": "O 72%, S 28%; shifts SO₄ groups"}, {"frequency_cm-1": 164, "symmetry": "Au", "allowed_in": "infrared", "gruneisen_parameter": 0.7, "slope_cm-1_per_GPa": 5.9, "kinetic_energy_and_motion": "Pd 82%, O 17%"}, {"frequency_cm-1": 174, "symmetry": "Bg", "allowed_in": "Raman", "gruneisen_parameter": 0.27, "slope_cm-1_per_GPa": 2.5, "kinetic_energy_and_motion": "O 95%; turns SO₄ groups"}, {"frequency_cm-1": 184, "symmetry": "Bu", "allowed_in": "infrared", "gruneisen_parameter": 0.19, "slope_cm-1_per_GPa": 1.9, "kinetic_energy_and_motion": "O 80%, Pd 16%; turns SO₄ groups"}, {"frequency_cm-1": 219, "symmetry": "Bu", "allowed_in": "infrared", "gruneisen_parameter": 0.21, "slope_cm-1_per_GPa": 2.5, "kinetic_energy_and_motion": "O 83%, Pd 17%; turns SO₄ groups"}, {"frequency_cm-1": 261, "symmetry": "Au", "allowed_in": "infrared", "gruneisen_parameter": -0.42, "slope_cm-1_per_GPa": -5.9, "kinetic_energy_and_motion": "Pd 58%, O 36%"}, {"frequency_cm-1": 265, "symmetry": "Bg", "allowed_in": "Raman", "gruneisen_parameter": 0.25, "slope_cm-1_per_GPa": 3.5, "kinetic_energy_and_motion": "O 64%, S 36%; shifts SO₄ groups"}, {"frequency_cm-1": 298, "symmetry": "Bg", "allowed_in": "Raman", "gruneisen_parameter": 0.34, "slope_cm-1_per_GPa": 5.4, "kinetic_energy_and_motion": "O 82%, S 18%"}, {"frequency_cm-1": 341, "symmetry": "Bu", "allowed_in": "infrared", "gruneisen_parameter": 0.47, "slope_cm-1_per_GPa": 8.7, "kinetic_energy_and_motion": "Pd 39%, O 39%, S 22%"}, {"frequency_cm-1": 354, "symmetry": "Ag", "allowed_in": "Raman", "gruneisen_parameter": 0.71, "slope_cm-1_per_GPa": 13.7, "kinetic_energy_and_motion": "O 95%; turns SO₄ groups"}, {"frequency_cm-1": 369, "symmetry": "Ag", "allowed_in": "Raman", "gruneisen_parameter": -0.34, "slope_cm-1_per_GPa": -6.9, "kinetic_energy_and_motion": "O 100%; bends SO₄ groups"}, {"frequency_cm-1": 372, "symmetry": "Bu", "allowed_in": "infrared", "gruneisen_parameter": 0.24, "slope_cm-1_per_GPa": 4.8, "kinetic_energy_and_motion": "O 42%, Pd 39%, S 19%"}, {"frequency_cm-1": 383, "symmetry": "Au", "allowed_in": "infrared", "gruneisen_parameter": -0.24, "slope_cm-1_per_GPa": -5.1, "kinetic_energy_and_motion": "O 99%; bends SO₄ groups"}, {"frequency_cm-1": 413, "symmetry": "Au", "allowed_in": "infrared", "gruneisen_parameter": 0.51, "slope_cm-1_per_GPa": 11.4, "kinetic_energy_and_motion": "O 66%, Pd 25%; turns SO₄ groups"}, {"frequency_cm-1": 528, "symmetry": "Ag", "allowed_in": "Raman", "gruneisen_parameter": -0.15, "slope_cm-1_per_GPa": -4.2, "kinetic_energy_and_motion": "O 90%; bends SO₄ groups"}, {"frequency_cm-1": 550, "symmetry": "Au", "allowed_in": "infrared", "gruneisen_parameter": -0.2, "slope_cm-1_per_GPa": -5.9, "kinetic_energy_and_motion": "O 85%; bends SO₄ groups"}, {"frequency_cm-1": 595, "symmetry": "Ag", "allowed_in": "Raman", "gruneisen_parameter": 0.23, "slope_cm-1_per_GPa": 7.4, "kinetic_energy_and_motion": "O 84%, S 16%; bends SO₄ groups"}, {"frequency_cm-1": 623, "symmetry": "Bu", "allowed_in": "infrared", "gruneisen_parameter": 0.08, "slope_cm-1_per_GPa": 2.6, "kinetic_energy_and_motion": "O 78%, S 20%; bends SO₄ groups"}, {"frequency_cm-1": 626, "symmetry": "Bg", "allowed_in": "Raman", "gruneisen_parameter": 0.01, "slope_cm-1_per_GPa": 0.2, "kinetic_energy_and_motion": "O 82%, S 18%; bends SO₄ groups"}, {"frequency_cm-1": 626, "symmetry": "Au", "allowed_in": "infrared", "gruneisen_parameter": 0.21, "slope_cm-1_per_GPa": 7.2, "kinetic_energy_and_motion": "O 82%; bends SO₄ groups"}, {"frequency_cm-1": 662, "symmetry": "Bg", "allowed_in": "Raman", "gruneisen_parameter": 0.1, "slope_cm-1_per_GPa": 3.6, "kinetic_energy_and_motion": "O 78%, S 22%; bends SO₄ groups"}, {"frequency_cm-1": 688, "symmetry": "Bu", "allowed_in": "infrared", "gruneisen_parameter": 0.04, "slope_cm-1_per_GPa": 1.5, "kinetic_energy_and_motion": "O 77%, S 20%; bends SO₄ groups"}, {"frequency_cm-1": 969, "symmetry": "Au", "allowed_in": "infrared", "gruneisen_parameter": -0.03, "slope_cm-1_per_GPa": -1.5, "kinetic_energy_and_motion": "O 99%; stretches S–O symmetrically"}, {"frequency_cm-1": 973, "symmetry": "Ag", "allowed_in": "Raman", "gruneisen_parameter": -0.05, "slope_cm-1_per_GPa": -2.6, "kinetic_energy_and_motion": "O 99%; stretches S–O symmetrically"}, {"frequency_cm-1": 1016, "symmetry": "Au", "allowed_in": "infrared", "gruneisen_parameter": 0.06, "slope_cm-1_per_GPa": 3.1, "kinetic_energy_and_motion": "O 59%, S 41%; stretches S–O antisymmetrically"}, {"frequency_cm-1": 1025, "symmetry": "Ag", "allowed_in": "Raman", "gruneisen_parameter": 0.04, "slope_cm-1_per_GPa": 2.2, "kinetic_energy_and_motion": "O 61%, S 39%; stretches S–O antisymmetrically"}, {"frequency_cm-1": 1025, "symmetry": "Bu", "allowed_in": "infrared", "gruneisen_parameter": 0.02, "slope_cm-1_per_GPa": 1.3, "kinetic_energy_and_motion": "O 58%, S 42%; stretches S–O antisymmetrically"}, {"frequency_cm-1": 1049, "symmetry": "Bu", "allowed_in": "infrared", "gruneisen_parameter": 0.1, "slope_cm-1_per_GPa": 5.8, "kinetic_energy_and_motion": "O 59%, S 41%; stretches S–O antisymmetrically"}, {"frequency_cm-1": 1077, "symmetry": "Bg", "allowed_in": "Raman", "gruneisen_parameter": 0.07, "slope_cm-1_per_GPa": 3.9, "kinetic_energy_and_motion": "O 57%, S 43%; stretches S–O antisymmetrically"}, {"frequency_cm-1": 1140, "symmetry": "Bg", "allowed_in": "Raman", "gruneisen_parameter": 0.01, "slope_cm-1_per_GPa": 0.6, "kinetic_energy_and_motion": "O 57%, S 43%; stretches S–O antisymmetrically"}], "bulk_modulus_GPa": 18, "percent_change_of_axes_for_1_percent_of_volume": {"a": -0.48, "b": 1.75, "c": -0.15}}, "ground_state": {"method": "r²SCAN", "program": "dft", "energy_above_hull_meV_per_atom": 9, "magnetic_order": "none"}, "notes_on_the_results": {"notes": ["In its harmonic spectrum, by frozen waves, a mode at Γ or on the zone's boundary is too soft, beside the calculation's noise, to be sure of its frequency or that it's real.", "The remaining notes are on the crystal's structure and ground state.", "The crystal lies 9 meV per atom above another structure of this formula, one from OQMD in space group P4_2/m."]}, "run_times": {"this_property": ["r²SCAN relaxation in a fixed cell, 9 runs (12 atoms, 240 k-points): from 6 s (2 steps) to 13 s (4 steps) on 16 vCPUs (AMD EPYC), summing to 91 s.", "r²SCAN DFPT Γ-point phonons with their ground state, 3 runs (12 atoms, 147 k-points): 25 to 34 s each on 16 vCPUs (AMD EPYC), summing to 86 s.", "Together these used 47 vCPU-minutes."]}}